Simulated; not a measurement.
{"formula": "SrLa5Te8", "space_group": "I-4", "property": "relaxed structure and formation energy", "method": {"name": "r²SCAN+rVV10", "program": "dft"}, "notes": ["A learned potential took the relaxation's first steps, and DFT finished it. No distortion of lower symmetry was looked for, except any that an order of spins or orbitals brings, so the crystal may be unstable against one.", "The values with spin–orbit coupling rest on a further run, with no atom moved. All the others leave it out.", "The hull is built from a list of measured and predicted phases of these elements, in the same method. Most of those were relaxed by a learned potential and then loosely by DFT, which in a few left the potential's cell as it was.", "The states at the Fermi level are averaged over about 0.1 eV.", "A label such as La1 counts that element's sites, in the structure's order.", "The formation energy is relative to fcc Sr (ferromagnetic in r²SCAN+rVV10, unlike the real metal; the moments lower that metal by about 8 meV per Sr atom), double hcp La and trigonal Te.", "Our list of phases has no other structure of this formula, so none was compared."], "values": {"formation_energy_eV_per_atom": -1.899, "energy_above_hull_meV_per_atom": 1, "cohesive_energy_eV_per_atom": 4.98, "band_gap_eV": 0.0, "states_at_fermi_level_per_eV_per_atom": 0.6, "unenhanced_sommerfeld_coefficient_mJ_per_K2_per_mol_of_atoms": 1.42, "density_g_per_cm3": 6.56, "volume_Å3_per_atom": 32.59, "magnetic_order": "none", "formation_energy_with_spin_orbit_eV_per_atom": -1.892, "band_gap_with_spin_orbit_eV": 0.0, "states_at_fermi_level_with_spin_orbit_per_eV_per_atom": 0.59, "dimensions_of_bonding": 3, "is_polar": false, "nearest_neighbours_Å": {"La–Te": 3.25, "Sr–Te": 3.29}, "neighbours": {"Sr": "8 Te (4 at 3.29 and 4 at 3.50 Å)", "La1": "8 Te (4 at 3.27 and 4 at 3.42 Å)", "La2": "8 Te at 3.25 to 3.45 Å", "Te1": "5 La at 3.26 to 3.45 Å and 1 Sr at 3.29 Å", "Te2": "5 La at 3.25 to 3.45 Å and 1 Sr at 3.50 Å"}, "lowest_mixture_of_other_formulas": [{"formula": "La3Te4", "space_group": "I-43d", "share_of_atoms": 0.5, "formation_energy_eV_per_atom": -1.871, "structure_is_from": "the Materials Project"}, {"formula": "SrLa2Te4", "space_group": "I-42d", "share_of_atoms": 0.5, "formation_energy_eV_per_atom": -1.93, "structure_is_by_analogy": true}], "energy_above_that_mixture_meV_per_atom": 1}, "structure": {"cell": {"a": 9.699, "c": 9.7}, "sites": [["Sr", "2a", 0, 0, 0], ["La", "2c", 0, 0.5, 0.25], ["La", "8g", 0.1259, 0.2507, 0.6283], ["Te", "8g", 0.0752, 0.3275, 0.9516], ["Te", "8g", 0.0758, 0.1766, 0.3052]], "relaxed_in": "r²SCAN+rVV10", "before_relaxation": {"source": "a calculated one from the Alexandria database", "space_group": "I-4", "cell": {"a": 9.727, "c": 9.734}, "sites": [["Sr", "2a", 0, 0, 0], ["La", "2c", 0, 0.5, 0.25], ["La", "8g", 0.1256, 0.2507, 0.6283], ["Te", "8g", 0.0761, 0.3289, 0.9524], ["Te", "8g", 0.077, 0.1762, 0.3048]]}}, "notes_on_the_results": {"notes": ["Through its 8 Te, Sr shares faces with 8 La, edges with 4 La, and corners with 8 La. Through its 8 Te, La1 shares faces with 8 La, edges with 4 Sr, and corners with 8 La. Through its 8 Te, La2 shares faces with 2 Sr and 6 La, edges with 4 La, and corners with 2 Sr and 6 La.", "The relaxed crystal is itself among the listed phases, one from Alexandria.", "No lower state came from starting with parallel spins.", "Its Fermi level lies about 0.4 eV above a gap of about 1.5 eV, with 1 electron between them for every 14 atoms."], "on_the_method": {"known_error": "On compounds with a large volume per atom in our tests, it missed measured formation enthalpies by 0.06 eV per atom and volumes by 1.7% on average. Its competing phases and elements may have used any of our builds. Put on one zero, their energies agreed within 0.13 meV per atom in nine of ten, but about one magnetic run in fifty ended in another state."}}, "run_times": {"relaxation_and_ground_state": ["The learned potential PET-MAD, first guess at the structure, which DFT may not use (14 atoms): 10 s on 4 vCPUs (AMD EPYC).", "r²SCAN+rVV10 single point, 5 runs (14 atoms): from 18 s (72 k-points, light settings) to 65 s (72 k-points, spin-polarised, light settings) on 4 vCPUs, summing to 3.2 min.", "r²SCAN+rVV10 relaxation (14 atoms, 96 k-points, 5 steps): 21 s on 16 vCPUs (AMD EPYC).", "r²SCAN+rVV10 single point with band energies (14 atoms, 96 k-points, bands at 89 k-points): 32 s on 16 vCPUs (AMD EPYC).", "r²SCAN+rVV10 single point with density of states (14 atoms, 45 k-points, 360-point k-mesh for the density of states): 1.8 min on 4 vCPUs (Intel Xeon Platinum 8375C).", "r²SCAN+rVV10+SOC single point with density of states (14 atoms, 45 k-points, 360-point k-mesh for the density of states): 69 s on 16 vCPUs (AMD EPYC).", "Together these used 53 vCPU-minutes."]}}